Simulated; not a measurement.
{"formula": "Co(PO4)(OH)", "space_group": "P-1", "property": "magnetic ground state among collinear orders", "method": {"name": "r²SCAN+U (U = 2.3 eV on Co)", "program": "dft", "known_error": "On oxides and halides with a U in our tests, it told rightly whether a magnet has a net moment or is an antiferromagnet in 158 of 184, missed measured ordered moments by 0.3 μB on average, and gave an order to 10 of 11 that really have none. Its competing phases and elements may have used any of our builds. Put on one zero, their energies agreed within 0.13 meV per atom in nine of ten, but about one magnetic run in fifty ended in another state."}, "notes": ["The moments are spins alone, and a site's is that within a sphere whose radius is about 0.4 of its atom's shortest bond.", "A label such as Co1 counts that element's sites, in the structure's order.", "In our tests on oxides, the gap in r²SCAN with a U missed measured ones by 0.5 eV on average, and was about as often too wide as too narrow."], "caution": "Some of these results are doubtful; see the notes after them.", "values": {"magnetic_order": "antiferromagnetic", "kind_of_order_is_decided_in_this_method": true, "net_moment_μB_per_formula_unit": 0.0, "site_moments_μB": {"Co1": [0.96, -0.96], "Co2": [0.88, -0.88], "O3": [0.05, -0.05], "O5": [0.04, -0.04]}, "list_of_orders": [{"order": "the ground state's order (spins opposed in none of the Co1–Co2 pairs at 3.42 Å, none of the Co1–Co1 pairs at 5.04 Å and all at 5.06 Å)", "energy_meV_per_magnetic_atom": -4.9}, {"order": "spins opposed in none of the Co1–Co2 pairs at 3.42 Å, all of the Co1–Co1 pairs at 5.04 Å and all at 5.06 Å", "energy_meV_per_magnetic_atom": -3.2}, {"order": "spins opposed in none of the Co1–Co2 pairs at 3.42 Å, all of the Co1–Co1 pairs at 5.04 Å and none at 5.06 Å", "energy_meV_per_magnetic_atom": -1.0}, {"order": "parallel spins", "energy_meV_per_magnetic_atom": 0}, {"order": "spins opposed in all of the Co1–Co2 pairs at 3.42 Å, all of the Co1–Co1 pairs at 5.04 Å and all at 5.06 Å", "energy_meV_per_magnetic_atom": 2.0}]}, "structure": {"cell": {"a": 5.043, "b": 5.053, "c": 6.849, "alpha": 106.26, "beta": 107.28, "gamma": 101.13}, "sites": [["Co", "1a", 0, 0, 0], ["Co", "1b", 0, 0, 0.5], ["H", "2i", 0.3181, 0.9455, 0.3072], ["P", "2i", 0.3169, 0.6724, 0.758], ["O", "2i", 0.0824, 0.6753, 0.8581], ["O", "2i", 0.1061, 0.9132, 0.252], ["O", "2i", 0.2557, 0.3629, 0.5995], ["O", "2i", 0.3144, 0.8791, 0.6266], ["O", "2i", 0.3783, 0.2359, 0.0685]], "relaxed_in": "r²SCAN+U (U = 2.3 eV on Co)", "starting_structure": "a calculated one from the Alexandria database"}, "ground_state": {"method": "r²SCAN+U", "program": "dft", "energy_above_hull_meV_per_atom": 127}, "notes_on_the_results": {"notes": ["By their coarse meshes of k-points, the list's energies can be several meV off.", "Spins are parallel out to 3.42 Å, and opposed in half of the Co1–Co1 pairs at 5.05 Å and in half of the Co2–Co2 pairs at 5.05 Å. The spins form alternating (010) layers, 4.6 Å apart.", "This is the lowest state found from 18 collinear starts. The list's distances and energies, per Co, are from rougher runs with fewer k-points, on the structure relaxed from parallel spins. With the two compared states relaxed and with the full k-points, this state lies 5.3 meV per Co below parallel spins. The list leaves out further states, from +1.0 up.", "The electrons with a U may settle in several states, and this is the lowest that a search found in this cell. A run that starts from free atoms' orbitals, with high parallel spins, ends instead in a metal with moments of 2.6 μB. That lies 59 meV per atom above the lowest state that a search of the orbitals finds, with both on a starting guess that a learned potential had relaxed and DFT hadn't."]}}